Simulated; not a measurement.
{"material": "amorphous Al₀.₆Zn₀.₄O₁.₃ on 4H-SiC", "family": "amorphous insulators on GaN and silicon carbide", "design": {"channel": "4H-SiC", "host": "Al", "guest": "Zn", "share": 0.4, "nitrogen": 0}, "what": "one periodic stack of amorphous Al₀.₆Zn₀.₄O₁.₃ and 4H-SiC(0001), with two interfaces", "formula": "Al32Zn21C120H24O81Si120", "method": "Quenched from the melt with the learned potential PET-MAD, and partly relaxed in r²SCAN with the channel's inner planes held. The barriers use this stack's line-up, HSE06 edges for the channel, and dielectric-dependent PBE0 edges for the vibrating glass. The channel is two mirrored halves, whose backs are capped with hydrogen and face each other across a gap.", "check_against_measurements": {"summary": "Barriers for holes were compared with 18 photoemission values from three groups, mostly of simple oxides on GaN. A change of insulator within one group's values was 0.63 eV off, against 1.03 eV for predicting no change, but among the metal oxides alone it was hardly better than predicting no change. Barriers for electrons failed the same check (1.6 eV off, no better than no change), and oxynitrides, the interface's own dipole and the other properties are unchecked.", "properties": {"barrier for holes": {"bar": "missed, with an error in a change of 0.63 eV, where 0.5 was allowed and predicting no change gives 1.03", "least_change_taken_as_resolved": "0.65 eV"}}, "failed": {"barrier for electrons": "an error in a change of 1.63 eV, against a bar of 0.50 and 1.60 for predicting no change"}}, "known_limit": "Against 12 measured cases on GaN and SiC, ten of this method's conduction edges were within about 0.8 eV, as often high as low. MgO's was about 3 eV too low, and that of an oxide of Al and Ti 1.5 eV too high. So a change in the barrier for electrons between insulators was no better than predicting none.", "caveats": ["By our own rule, a cell is partly crystallised if its cations' strongest Bragg peak is over half a perfect crystal's. Glassy ones have 0.15 to 0.4 of it, and some lie between.", "The hybrid's gaps of these glasses can miss those of real films by about 2 eV either way. Silica's is 9.9 eV against a measured 8.9 (Afanas'ev and Stesmans, 2000), and MgO's barriers on GaN are 2.3 eV for holes and 0.1 for electrons, against a measured 1.2 and 2.8 (Supardan and colleagues, 2019)."], "against_photoemission": "This very pair wasn't compared. In the check's Al₂O₃ on 4H-SiC, the insulator's conduction edge over the channel's valence edge is 0.82 eV below one group's measured value, and the barrier for holes is 0.71 eV above one group's measured value. This design may miss by another amount.", "quench_ps": 13.8, "partly_crystallised": false, "strongest_bragg_peak_of_the_cations": 0.218, "barriers_ev": {"electrons": 0.174, "holes": 2.356}, "r2scan_gap_at_one_k_point_ev": 2.834, "largest_force_left_ev_angstrom": 0.101, "structure_from_learned_potential": {"lattice_angstrom": [[9.228, 5.328, 0.0], [-9.228, 5.328, 0.0], [0.0, 0.0, 47.11]], "sites_fractional": [["Si", 0.0058, 0.5036, 0.5823], ["Si", 0.1694, 0.8357, 0.5812], ["Si", 0.0019, 0.0014, 0.5802], ["Si", 0.1672, 0.3353, 0.5816], ["Si", 0.3327, 0.667, 0.5801], ["Si", 0.3336, 0.1713, 0.5822], ["Si", 0.5023, 0.5064, 0.5828], ["Si", 0.6676, 0.8362, 0.5813], ["Si", 0.5034, 0.0069, 0.5808], ["Si", 0.6742, 0.3399, 0.583], ["Si", 0.8371, 0.6678, 0.5824], ["Si", 0.8359, 0.1668, 0.5816], ["C", 0.1684, 0.669, 0.5678], ["C", 0.3352, 0.0048, 0.5687], ["C", 0.1682, 0.1702, 0.5681], ["C", 0.3346, 0.5008, 0.5682], ["C", 0.5003, 0.836, 0.5681], ["C", 0.5038, 0.3379, 0.5699], ["C", 0.6698, 0.6696, 0.5691], ["C", 0.834, 0.0007, 0.5679], ["C", 0.6714, 0.1718, 0.5686], ["C", 0.8387, 0.503, 0.5688], ["C", 0.0018, 0.8341, 0.5681], ["C", 0.0012, 0.3348, 0.5687], ["Si", 0.1666, 0.6669, 0.528], ["Si", 0.3335, 0.001, 0.5284], ["Si", 0.1672, 0.1676, 0.5281], ["Si", 0.3335, 0.4997, 0.5282], ["Si", 0.4999, 0.8337, 0.5281], ["Si", 0.5008, 0.3343, 0.529], ["Si", 0.6672, 0.667, 0.5286], ["Si", 0.8331, 0.9999, 0.528], ["Si", 0.6676, 0.168, 0.5284], ["Si", 0.8343, 0.5004, 0.5286], ["Si", 1.0, 0.833, 0.5282], ["Si", 0.9999, 0.3335, 0.5284], ["C", 0.1667, 0.5, 0.515], ["C", 0.3333, 0.8333, 0.515], ["C", 0.1667, 1.0, 0.515], ["C", 0.3333, 0.3333, 0.515], ["C", 0.5, 0.6667, 0.515], ["C", 0.5, 0.1667, 0.515], ["C", 0.6667, 0.5, 0.515], ["C", 0.8333, 0.8333, 0.515], ["C", 0.6667, 1.0, 0.515], ["C", 0.8333, 0.3333, 0.515], ["C", 0.0, 0.6667, 0.515], ["C", 0.0, 0.1667, 0.515], ["Si", 0.1667, 0.5, 0.4748], ["Si", 0.3333, 0.8333, 0.4748], ["Si", 0.1667, 1.0, 0.4748], ["Si", 0.3333, 0.3333, 0.4748], ["Si", 0.5, 0.6667, 0.4748], ["Si", 0.5, 0.1667, 0.4748], ["Si", 0.6667, 0.5, 0.4748], ["Si", 0.8333, 0.8333, 0.4748], ["Si", 0.6667, 1.0, 0.4748], ["Si", 0.8333, 0.3333, 0.4748], ["Si", 0.0, 0.6667, 0.4748], ["Si", 0.0, 0.1667, 0.4748], ["C", 0.1667, 0.6667, 0.4614], ["C", 0.3333, 0.0, 0.4614], ["C", 0.1667, 0.1667, 0.4614], ["C", 0.3333, 0.5, 0.4614], ["C", 0.5, 0.8333, 0.4614], ["C", 0.5, 0.3333, 0.4614], ["C", 0.6667, 0.6667, 0.4614], ["C", 0.8333, 0.0, 0.4614], ["C", 0.6667, 0.1667, 0.4614], ["C", 0.8333, 0.5, 0.4614], ["C", 0.0, 0.8333, 0.4614], ["C", 0.0, 0.3333, 0.4614], ["Si", 0.1667, 0.6667, 0.4214], ["Si", 0.3333, 0.0, 0.4214], ["Si", 0.1667, 0.1667, 0.4214], ["Si", 0.3333, 0.5, 0.4214], ["Si", 0.5, 0.8333, 0.4214], ["Si", 0.5, 0.3333, 0.4214], ["Si", 0.6667, 0.6667, 0.4214], ["Si", 0.8333, 0.0, 0.4214], ["Si", 0.6667, 0.1667, 0.4214], ["Si", 0.8333, 0.5, 0.4214], ["Si", 0.0, 0.8333, 0.4214], ["Si", 0.0, 0.3333, 0.4214], ["C", 1.0, 0.5, 0.4081], ["C", 0.1667, 0.8333, 0.4081], ["C", 0.0, 0.0, 0.4081], ["C", 0.1667, 0.3333, 0.4081], ["C", 0.3333, 0.6667, 0.4081], ["C", 0.3333, 0.1667, 0.4081], ["C", 0.5, 0.5, 0.4081], ["C", 0.6667, 0.8333, 0.4081], ["C", 0.5, 1.0, 0.4081], ["C", 0.6667, 0.3333, 0.4081], ["C", 0.8333, 0.6667, 0.4081], ["C", 0.8333, 0.1667, 0.4081], ["Si", 1.0, 0.5, 0.3679], ["Si", 0.1667, 0.8333, 0.3679], ["Si", 0.0, 0.0, 0.3679], ["Si", 0.1667, 0.3333, 0.3679], ["Si", 0.3333, 0.6667, 0.3679], ["Si", 0.3333, 0.1667, 0.3679], ["Si", 0.5, 0.5, 0.3679], ["Si", 0.6667, 0.8333, 0.3679], ["Si", 0.5, 1.0, 0.3679], ["Si", 0.6667, 0.3333, 0.3679], ["Si", 0.8333, 0.6667, 0.3679], ["Si", 0.8333, 0.1667, 0.3679], ["C", 0.1667, 0.6667, 0.3545], ["C", 0.3333, 0.0, 0.3545], ["C", 0.1667, 0.1667, 0.3545], ["C", 0.3333, 0.5, 0.3545], ["C", 0.5, 0.8333, 0.3545], ["C", 0.5, 0.3333, 0.3545], ["C", 0.6667, 0.6667, 0.3545], ["C", 0.8333, 0.0, 0.3545], ["C", 0.6667, 0.1667, 0.3545], ["C", 0.8333, 0.5, 0.3545], ["C", 0.0, 0.8333, 0.3545], ["C", 0.0, 0.3333, 0.3545], ["H", 0.1667, 0.6667, 0.3318], ["H", 0.3333, 0.0, 0.3318], ["H", 0.1667, 0.1667, 0.3318], ["H", 0.3333, 0.5, 0.3318], ["H", 0.5, 0.8333, 0.3318], ["H", 0.5, 0.3333, 0.3318], ["H", 0.6667, 0.6667, 0.3318], ["H", 0.8333, 0.0, 0.3318], ["H", 0.6667, 0.1667, 0.3318], ["H", 0.8333, 0.5, 0.3318], ["H", 0.0, 0.8333, 0.3318], ["H", 0.0, 0.3333, 0.3318], ["Si", 0.9966, 0.4949, 0.0003], ["Si", 0.1652, 0.8332, 0.001], ["Si", 0.9927, 0.9946, 0.9993], ["Si", 0.168, 0.3362, 0.0011], ["Si", 0.3308, 0.6656, 0.9995], ["Si", 0.3319, 0.1655, 0.001], ["Si", 0.501, 0.5031, 0.0002], ["Si", 0.6684, 0.84, 0.9998], ["Si", 0.494, 0.9984, 0.999], ["Si", 0.6655, 0.3354, 0.998], ["Si", 0.8359, 0.6693, 0.0008], ["Si", 0.8346, 0.1694, 0.0007], ["C", 0.1639, 0.6652, 0.0128], ["C", 0.3311, 0.9995, 0.0141], ["C", 0.1629, 0.1645, 0.0124], ["C", 0.3344, 0.5014, 0.0139], ["C", 0.4988, 0.834, 0.0127], ["C", 0.4989, 0.3344, 0.0128], ["C", 0.6679, 0.6706, 0.0125], ["C", 0.8329, 0.0024, 0.0137], ["C", 0.6645, 0.1667, 0.0118], ["C", 0.8321, 0.5001, 0.0132], ["C", 0.0002, 0.8348, 0.0141], ["C", 0.0005, 0.333, 0.0144], ["Si", 0.1662, 0.6663, 0.0533], ["Si", 0.3332, 0.9999, 0.0538], ["Si", 0.1656, 0.166, 0.0532], ["Si", 0.3337, 0.5004, 0.0536], ["Si", 0.4999, 0.8336, 0.053], ["Si", 0.5001, 0.3337, 0.0532], ["Si", 0.6667, 0.6673, 0.0532], ["Si", 0.8333, 0.0004, 0.0536], ["Si", 0.666, 0.1667, 0.0527], ["Si", 0.8329, 0.4998, 0.0533], ["Si", 0.0002, 0.8338, 0.0538], ["Si", 0.0, 0.3333, 0.054], ["C", 0.1667, 0.5, 0.0667], ["C", 0.3333, 0.8333, 0.0667], ["C", 0.1667, 1.0, 0.0667], ["C", 0.3333, 0.3333, 0.0667], ["C", 0.5, 0.6667, 0.0667], ["C", 0.5, 0.1667, 0.0667], ["C", 0.6667, 0.5, 0.0667], ["C", 0.8333, 0.8333, 0.0667], ["C", 0.6667, 1.0, 0.0667], ["C", 0.8333, 0.3333, 0.0667], ["C", 0.0, 0.6667, 0.0667], ["C", 0.0, 0.1667, 0.0667], ["Si", 0.1667, 0.5, 0.1069], ["Si", 0.3333, 0.8333, 0.1069], ["Si", 0.1667, 1.0, 0.1069], ["Si", 0.3333, 0.3333, 0.1069], ["Si", 0.5, 0.6667, 0.1069], ["Si", 0.5, 0.1667, 0.1069], ["Si", 0.6667, 0.5, 0.1069], ["Si", 0.8333, 0.8333, 0.1069], ["Si", 0.6667, 1.0, 0.1069], ["Si", 0.8333, 0.3333, 0.1069], ["Si", 0.0, 0.6667, 0.1069], ["Si", 0.0, 0.1667, 0.1069], ["C", 0.1667, 0.6667, 0.1203], ["C", 0.3333, 0.0, 0.1203], ["C", 0.1667, 0.1667, 0.1203], ["C", 0.3333, 0.5, 0.1203], ["C", 0.5, 0.8333, 0.1203], ["C", 0.5, 0.3333, 0.1203], ["C", 0.6667, 0.6667, 0.1203], ["C", 0.8333, 0.0, 0.1203], ["C", 0.6667, 0.1667, 0.1203], ["C", 0.8333, 0.5, 0.1203], ["C", 0.0, 0.8333, 0.1203], ["C", 0.0, 0.3333, 0.1203], ["Si", 0.1667, 0.6667, 0.1604], ["Si", 0.3333, 0.0, 0.1604], ["Si", 0.1667, 0.1667, 0.1604], ["Si", 0.3333, 0.5, 0.1604], ["Si", 0.5, 0.8333, 0.1604], ["Si", 0.5, 0.3333, 0.1604], ["Si", 0.6667, 0.6667, 0.1604], ["Si", 0.8333, 0.0, 0.1604], ["Si", 0.6667, 0.1667, 0.1604], ["Si", 0.8333, 0.5, 0.1604], ["Si", 0.0, 0.8333, 0.1604], ["Si", 0.0, 0.3333, 0.1604], ["C", 1.0, 0.5, 0.1736], ["C", 0.1667, 0.8333, 0.1736], ["C", 0.0, 0.0, 0.1736], ["C", 0.1667, 0.3333, 0.1736], ["C", 0.3333, 0.6667, 0.1736], ["C", 0.3333, 0.1667, 0.1736], ["C", 0.5, 0.5, 0.1736], ["C", 0.6667, 0.8333, 0.1736], ["C", 0.5, 1.0, 0.1736], ["C", 0.6667, 0.3333, 0.1736], ["C", 0.8333, 0.6667, 0.1736], ["C", 0.8333, 0.1667, 0.1736], ["Si", 1.0, 0.5, 0.2138], ["Si", 0.1667, 0.8333, 0.2138], ["Si", 0.0, 0.0, 0.2138], ["Si", 0.1667, 0.3333, 0.2138], ["Si", 0.3333, 0.6667, 0.2138], ["Si", 0.3333, 0.1667, 0.2138], ["Si", 0.5, 0.5, 0.2138], ["Si", 0.6667, 0.8333, 0.2138], ["Si", 0.5, 1.0, 0.2138], ["Si", 0.6667, 0.3333, 0.2138], ["Si", 0.8333, 0.6667, 0.2138], ["Si", 0.8333, 0.1667, 0.2138], ["C", 0.1667, 0.6667, 0.2272], ["C", 0.3333, 0.0, 0.2272], ["C", 0.1667, 0.1667, 0.2272], ["C", 0.3333, 0.5, 0.2272], ["C", 0.5, 0.8333, 0.2272], ["C", 0.5, 0.3333, 0.2272], ["C", 0.6667, 0.6667, 0.2272], ["C", 0.8333, 0.0, 0.2272], ["C", 0.6667, 0.1667, 0.2272], ["C", 0.8333, 0.5, 0.2272], ["C", 0.0, 0.8333, 0.2272], ["C", 0.0, 0.3333, 0.2272], ["H", 0.1667, 0.6667, 0.2499], ["H", 0.3333, 0.0, 0.2499], ["H", 0.1667, 0.1667, 0.2499], ["H", 0.3333, 0.5, 0.2499], ["H", 0.5, 0.8333, 0.2499], ["H", 0.5, 0.3333, 0.2499], ["H", 0.6667, 0.6667, 0.2499], ["H", 0.8333, 0.0, 0.2499], ["H", 0.6667, 0.1667, 0.2499], ["H", 0.8333, 0.5, 0.2499], ["H", 0.0, 0.8333, 0.2499], ["H", 0.0, 0.3333, 0.2499], ["Zn", 0.6377, 0.163, 0.8036], ["Al", 0.4859, 0.4426, 0.7419], ["O", 0.9697, 0.7866, 0.8547], ["Zn", 0.6415, 0.8388, 0.7256], ["O", 0.4497, 0.6968, 0.7206], ["O", 0.6523, 0.8389, 0.6163], ["Al", 0.6315, 0.6903, 0.7931], ["Al", 0.4481, 0.6035, 0.69], ["O", 0.4496, 0.9819, 0.8038], ["O", 0.5, 0.5087, 0.965], ["O", 0.914, 0.5789, 0.7557], ["O", 0.6085, 0.5739, 0.7642], ["O", 0.0308, 0.3793, 0.6633], ["Zn", 0.5104, 0.3443, 0.6341], ["Al", 0.6848, 0.9874, 0.8771], ["O", 0.8639, 0.4627, 0.8756], ["Al", 0.6386, 0.9871, 0.6362], ["Zn", 0.3435, 0.336, 0.9483], ["O", 0.669, 0.3474, 0.9639], ["O", 0.1348, 0.9768, 0.925], ["O", 0.6983, 0.1986, 0.7656], ["Al", 0.7215, 0.2969, 0.8613], ["Al", 0.0029, 0.4592, 0.6946], ["O", 0.261, 0.9138, 0.6715], ["O", 0.1626, 0.8445, 0.9655], ["O", 0.1118, 0.8085, 0.7254], ["O", 0.7391, 0.8582, 0.8624], ["O", 0.4934, 0.9291, 0.8709], ["O", 0.8552, 0.173, 0.9655], ["O", 0.0582, 0.0752, 0.8753], ["O", 0.4812, 0.2485, 0.6703], ["O", 0.6154, 0.546, 0.883], ["Zn", 0.8612, 0.5176, 0.6416], ["O", 0.7813, 0.028, 0.7164], ["Al", 0.1295, 0.1263, 0.9087], ["O", 0.081, 0.0347, 0.7611], ["Al", 0.0945, 0.79, 0.6872], ["O", 0.2514, 0.0978, 0.7081], ["O", 0.1372, 0.891, 0.8044], ["O", 0.0085, 0.004, 0.6146], ["Al", 0.1739, 0.4925, 0.6375], ["O", 0.8215, 0.8066, 0.7846], ["Al", 0.8386, 0.0222, 0.9439], ["O", 0.117, 0.5353, 0.7244], ["Zn", 0.0075, 0.8448, 0.6332], ["O", 0.1712, 0.8353, 0.616], ["O", 0.1592, 0.3376, 0.6172], ["Zn", 0.2564, 0.6226, 0.9257], ["Al", 0.186, 0.9922, 0.7375], ["O", 0.016, 0.1204, 0.6652], ["O", 0.5137, 0.0169, 0.6155], ["O", 0.3328, 0.6631, 0.9654], ["O", 0.9543, 0.8237, 0.6733], ["O", 0.1724, 0.346, 0.9661], ["Al", 0.0193, 0.5602, 0.897], ["O", 0.19, 0.6942, 0.886], ["Zn", 0.5245, 0.1343, 0.7448], ["Al", 0.9979, 0.934, 0.7929], ["Al", 0.3464, 0.743, 0.8651], ["Al", 0.305, 0.0058, 0.9453], ["O", 0.4926, 0.84, 0.6546], ["O", 0.8302, 0.3232, 0.7076], ["Al", 0.0056, 0.8191, 0.9445], ["O", 0.0237, 0.612, 0.6753], ["O", 0.5056, 0.7482, 0.7918], ["Zn", 0.2115, 0.1554, 0.8436], ["Al", 0.3689, 0.7867, 0.8], ["O", 0.5296, 0.077, 0.7057], ["Al", 0.581, 0.386, 0.6947], ["Al", 0.3195, 0.0306, 0.7956], ["Zn", 0.8302, 0.5016, 0.9468], ["O", 0.8568, 0.6815, 0.9661], ["O", 0.7333, 0.5174, 0.6763], ["Al", 0.0982, 0.6591, 0.7468], ["O", 0.3152, 0.4036, 0.7549], ["Zn", 0.1634, 0.1638, 0.6376], ["O", 0.0233, 0.5063, 0.6173], ["Al", 0.7663, 0.6945, 0.6819], ["Zn", 0.2262, 0.2296, 0.7739], ["Zn", 0.8138, 0.6853, 0.7511], ["Zn", 0.923, 0.9942, 0.6966], ["Al", 0.4666, 0.3567, 0.8839], ["O", 0.5499, 0.2434, 0.8805], ["O", 0.3288, 0.5499, 0.6612], ["O", 0.6114, 0.692, 0.6683], ["O", 0.3764, 0.3372, 0.8525], ["Zn", 0.5197, 0.3794, 0.823], ["O", 0.3286, 0.1595, 0.9659], ["O", 0.4251, 0.6447, 0.8568], ["O", 0.7431, 0.1098, 0.6644], ["O", 0.0058, 0.0348, 0.8225], ["Zn", 0.7962, 0.38, 0.7475], ["O", 0.9847, 0.4652, 0.966], ["Al", 0.424, 0.0489, 0.8789], ["O", 0.2775, 0.0042, 0.8556], ["O", 0.9594, 0.9618, 0.9646], ["Zn", 0.8229, 0.6233, 0.8771], ["O", 0.8285, 0.1469, 0.6165], ["O", 0.3947, 0.006, 0.9148], ["O", 0.5783, 0.3438, 0.7318], ["O", 0.0695, 0.453, 0.9173], ["O", 0.257, 0.7499, 0.8322], ["O", 0.6237, 0.5986, 0.8248], ["O", 0.0063, 0.1653, 0.9268], ["O", 0.8485, 0.6679, 0.6173], ["Zn", 0.303, 0.5807, 0.7488], ["Zn", 0.335, 0.8573, 0.639], ["Al", 0.9307, 0.9355, 0.8542], ["O", 0.3298, 0.1846, 0.6172], ["Al", 0.9223, 0.2013, 0.6503], ["O", 0.3331, 0.0311, 0.7587], ["O", 0.9465, 0.657, 0.9183], ["O", 0.3246, 0.6521, 0.6153], ["O", 0.6856, 0.358, 0.6178], ["O", 0.7574, 0.1563, 0.8615], ["Al", 0.7157, 0.1345, 0.7005], ["Al", 0.4947, 0.6826, 0.6379], ["Al", 0.5895, 0.6601, 0.8573], ["O", 0.3189, 0.2773, 0.9096], ["Zn", 0.5208, 0.6806, 0.9464], ["O", 0.338, 0.2021, 0.803], ["O", 0.7879, 0.7733, 0.7164], ["O", 0.4518, 0.733, 0.9145], ["O", 0.6638, 0.3174, 0.8272], ["O", 0.2412, 0.7007, 0.771], ["Al", 0.0183, 0.3245, 0.9456], ["O", 0.7183, 0.9946, 0.9147], ["O", 0.4615, 0.9911, 0.9649], ["Zn", 0.5202, 0.9313, 0.9287], ["Al", 0.3805, 0.0801, 0.688], ["Al", 0.1493, 0.8339, 0.8405], ["O", 0.6799, 0.8608, 0.9646], ["O", 0.4786, 0.4703, 0.7048], ["O", 0.5022, 0.5221, 0.618]]}, "structure_after_r2scan": {"lattice_angstrom": [[9.228, 5.328, 0.0], [-9.228, 5.328, 0.0], [0.0, 0.0, 47.11]], "sites_fractional": [["Si", 0.0047, 0.5015, 0.5821], ["Si", 0.168, 0.8337, 0.5813], ["Si", 0.0004, 0.9988, 0.5804], ["Si", 0.1658, 0.3329, 0.5812], ["Si", 0.3314, 0.6646, 0.5801], ["Si", 0.3328, 0.169, 0.582], ["Si", 0.5008, 0.5036, 0.5829], ["Si", 0.6663, 0.8335, 0.5812], ["Si", 0.5019, 0.0041, 0.5809], ["Si", 0.6725, 0.337, 0.5828], ["Si", 0.8357, 0.6654, 0.5825], ["Si", 0.8344, 0.1645, 0.5814], ["C", 0.1677, 0.6675, 0.5678], ["C", 0.3342, 0.0026, 0.5687], ["C", 0.1669, 0.1677, 0.5681], ["C", 0.3337, 0.4988, 0.5681], ["C", 0.4992, 0.8337, 0.5682], ["C", 0.5027, 0.3359, 0.5697], ["C", 0.6685, 0.6673, 0.5692], ["C", 0.833, 0.9986, 0.568], ["C", 0.6698, 0.1694, 0.5686], ["C", 0.8374, 0.5009, 0.5688], ["C", 0.0005, 0.8321, 0.5681], ["C", 1.0, 0.3329, 0.5685], ["Si", 0.1665, 0.6667, 0.5281], ["Si", 0.3334, 0.0005, 0.5284], ["Si", 0.1669, 0.1671, 0.5282], ["Si", 0.3335, 0.4994, 0.5282], ["Si", 0.4996, 0.8332, 0.5282], ["Si", 0.5006, 0.334, 0.5289], ["Si", 0.6671, 0.6667, 0.5287], ["Si", 0.8329, 0.9994, 0.5281], ["Si", 0.6674, 0.1676, 0.5284], ["Si", 0.8342, 0.5001, 0.5286], ["Si", 0.9998, 0.8326, 0.5282], ["Si", 0.9996, 0.3331, 0.5284], ["C", 0.1667, 0.5, 0.515], ["C", 0.3333, 0.8333, 0.515], ["C", 0.1667, 1.0, 0.515], ["C", 0.3333, 0.3333, 0.515], ["C", 0.5, 0.6667, 0.515], ["C", 0.5, 0.1667, 0.515], ["C", 0.6667, 0.5, 0.515], ["C", 0.8333, 0.8333, 0.515], ["C", 0.6667, 1.0, 0.515], ["C", 0.8333, 0.3333, 0.515], ["C", 0.0, 0.6667, 0.515], ["C", 0.0, 0.1667, 0.515], ["Si", 0.1667, 0.5, 0.4748], ["Si", 0.3333, 0.8333, 0.4748], ["Si", 0.1667, 1.0, 0.4748], ["Si", 0.3333, 0.3333, 0.4748], ["Si", 0.5, 0.6667, 0.4748], ["Si", 0.5, 0.1667, 0.4748], ["Si", 0.6667, 0.5, 0.4748], ["Si", 0.8333, 0.8333, 0.4748], ["Si", 0.6667, 1.0, 0.4748], ["Si", 0.8333, 0.3333, 0.4748], ["Si", 0.0, 0.6667, 0.4748], ["Si", 0.0, 0.1667, 0.4748], ["C", 0.1667, 0.6667, 0.4614], ["C", 0.3333, 0.0, 0.4614], ["C", 0.1667, 0.1667, 0.4614], ["C", 0.3333, 0.5, 0.4614], ["C", 0.5, 0.8333, 0.4614], ["C", 0.5, 0.3333, 0.4614], ["C", 0.6667, 0.6667, 0.4614], ["C", 0.8333, 0.0, 0.4614], ["C", 0.6667, 0.1667, 0.4614], ["C", 0.8333, 0.5, 0.4614], ["C", 0.0, 0.8333, 0.4614], ["C", 0.0, 0.3333, 0.4614], ["Si", 0.1667, 0.6667, 0.4214], ["Si", 0.3333, 0.0, 0.4214], ["Si", 0.1667, 0.1667, 0.4214], ["Si", 0.3333, 0.5, 0.4214], ["Si", 0.5, 0.8333, 0.4214], ["Si", 0.5, 0.3333, 0.4214], ["Si", 0.6667, 0.6667, 0.4214], ["Si", 0.8333, 0.0, 0.4214], ["Si", 0.6667, 0.1667, 0.4214], ["Si", 0.8333, 0.5, 0.4214], ["Si", 0.0, 0.8333, 0.4214], ["Si", 0.0, 0.3333, 0.4214], ["C", 1.0, 0.5, 0.4081], ["C", 0.1667, 0.8333, 0.4081], ["C", 0.0, 0.0, 0.4081], ["C", 0.1667, 0.3333, 0.4081], ["C", 0.3333, 0.6667, 0.4081], ["C", 0.3333, 0.1667, 0.4081], ["C", 0.5, 0.5, 0.4081], ["C", 0.6667, 0.8333, 0.4081], ["C", 0.5, 1.0, 0.4081], ["C", 0.6667, 0.3333, 0.4081], ["C", 0.8333, 0.6667, 0.4081], ["C", 0.8333, 0.1667, 0.4081], ["Si", 1.0, 0.5, 0.3679], ["Si", 0.1667, 0.8333, 0.3679], ["Si", 0.0, 0.0, 0.3679], ["Si", 0.1667, 0.3333, 0.3679], ["Si", 0.3333, 0.6667, 0.3679], ["Si", 0.3333, 0.1667, 0.3679], ["Si", 0.5, 0.5, 0.3679], ["Si", 0.6667, 0.8333, 0.3679], ["Si", 0.5, 1.0, 0.3679], ["Si", 0.6667, 0.3333, 0.3679], ["Si", 0.8333, 0.6667, 0.3679], ["Si", 0.8333, 0.1667, 0.3679], ["C", 0.1667, 0.6667, 0.3545], ["C", 0.3333, 0.0, 0.3545], ["C", 0.1667, 0.1667, 0.3545], ["C", 0.3333, 0.5, 0.3545], ["C", 0.5, 0.8333, 0.3545], ["C", 0.5, 0.3333, 0.3545], ["C", 0.6667, 0.6667, 0.3545], ["C", 0.8333, 0.0, 0.3545], ["C", 0.6667, 0.1667, 0.3545], ["C", 0.8333, 0.5, 0.3545], ["C", 0.0, 0.8333, 0.3545], ["C", 0.0, 0.3333, 0.3545], ["H", 0.1667, 0.6667, 0.3318], ["H", 0.3333, 0.0, 0.3318], ["H", 0.1667, 0.1667, 0.3318], ["H", 0.3333, 0.5, 0.3318], ["H", 0.5, 0.8333, 0.3318], ["H", 0.5, 0.3333, 0.3318], ["H", 0.6667, 0.6667, 0.3318], ["H", 0.8333, 0.0, 0.3318], ["H", 0.6667, 0.1667, 0.3318], ["H", 0.8333, 0.5, 0.3318], ["H", 0.0, 0.8333, 0.3318], ["H", 0.0, 0.3333, 0.3318], ["Si", 0.9967, 0.4931, 0.0002], ["Si", 0.1646, 0.8314, 0.0014], ["Si", 0.9921, 0.9933, 0.9993], ["Si", 0.1673, 0.3347, 0.0009], ["Si", 0.3312, 0.6646, 0.0004], ["Si", 0.3314, 0.1634, 0.0009], ["Si", 0.4997, 0.5002, 0.0001], ["Si", 0.6675, 0.8381, 0.0002], ["Si", 0.4935, 0.9969, 0.9992], ["Si", 0.6652, 0.3337, 0.9979], ["Si", 0.8351, 0.668, 0.0006], ["Si", 0.8336, 0.1674, 0.0006], ["C", 0.1634, 0.6636, 0.0129], ["C", 0.3306, 0.998, 0.0142], ["C", 0.1628, 0.1635, 0.0122], ["C", 0.3336, 0.4993, 0.014], ["C", 0.4986, 0.8332, 0.0131], ["C", 0.4985, 0.3323, 0.0128], ["C", 0.6669, 0.6684, 0.0125], ["C", 0.8324, 0.0011, 0.0139], ["C", 0.6643, 0.1654, 0.0118], ["C", 0.8321, 0.499, 0.013], ["C", 0.9995, 0.8334, 0.014], ["C", 0.9999, 0.3312, 0.0142], ["Si", 0.1658, 0.6659, 0.0533], ["Si", 0.333, 0.9996, 0.0538], ["Si", 0.1654, 0.1657, 0.0531], ["Si", 0.3335, 0.4998, 0.0536], ["Si", 0.5, 0.8336, 0.0532], ["Si", 0.5, 0.3332, 0.0531], ["Si", 0.6665, 0.6669, 0.0532], ["Si", 0.8332, 0.0003, 0.0536], ["Si", 0.666, 0.1664, 0.0527], ["Si", 0.833, 0.4996, 0.0531], ["Si", 0.0, 0.8336, 0.0537], ["Si", 1.0, 0.3329, 0.0538], ["C", 0.1667, 0.5, 0.0667], ["C", 0.3333, 0.8333, 0.0667], ["C", 0.1667, 1.0, 0.0667], ["C", 0.3333, 0.3333, 0.0667], ["C", 0.5, 0.6667, 0.0667], ["C", 0.5, 0.1667, 0.0667], ["C", 0.6667, 0.5, 0.0667], ["C", 0.8333, 0.8333, 0.0667], ["C", 0.6667, 1.0, 0.0667], ["C", 0.8333, 0.3333, 0.0667], ["C", 0.0, 0.6667, 0.0667], ["C", 0.0, 0.1667, 0.0667], ["Si", 0.1667, 0.5, 0.1069], ["Si", 0.3333, 0.8333, 0.1069], ["Si", 0.1667, 1.0, 0.1069], ["Si", 0.3333, 0.3333, 0.1069], ["Si", 0.5, 0.6667, 0.1069], ["Si", 0.5, 0.1667, 0.1069], ["Si", 0.6667, 0.5, 0.1069], ["Si", 0.8333, 0.8333, 0.1069], ["Si", 0.6667, 1.0, 0.1069], ["Si", 0.8333, 0.3333, 0.1069], ["Si", 0.0, 0.6667, 0.1069], ["Si", 0.0, 0.1667, 0.1069], ["C", 0.1667, 0.6667, 0.1203], ["C", 0.3333, 0.0, 0.1203], ["C", 0.1667, 0.1667, 0.1203], ["C", 0.3333, 0.5, 0.1203], ["C", 0.5, 0.8333, 0.1203], ["C", 0.5, 0.3333, 0.1203], ["C", 0.6667, 0.6667, 0.1203], ["C", 0.8333, 0.0, 0.1203], ["C", 0.6667, 0.1667, 0.1203], ["C", 0.8333, 0.5, 0.1203], ["C", 0.0, 0.8333, 0.1203], ["C", 0.0, 0.3333, 0.1203], ["Si", 0.1667, 0.6667, 0.1604], ["Si", 0.3333, 0.0, 0.1604], ["Si", 0.1667, 0.1667, 0.1604], ["Si", 0.3333, 0.5, 0.1604], ["Si", 0.5, 0.8333, 0.1604], ["Si", 0.5, 0.3333, 0.1604], ["Si", 0.6667, 0.6667, 0.1604], ["Si", 0.8333, 0.0, 0.1604], ["Si", 0.6667, 0.1667, 0.1604], ["Si", 0.8333, 0.5, 0.1604], ["Si", 0.0, 0.8333, 0.1604], ["Si", 0.0, 0.3333, 0.1604], ["C", 1.0, 0.5, 0.1736], ["C", 0.1667, 0.8333, 0.1736], ["C", 0.0, 0.0, 0.1736], ["C", 0.1667, 0.3333, 0.1736], ["C", 0.3333, 0.6667, 0.1736], ["C", 0.3333, 0.1667, 0.1736], ["C", 0.5, 0.5, 0.1736], ["C", 0.6667, 0.8333, 0.1736], ["C", 0.5, 1.0, 0.1736], ["C", 0.6667, 0.3333, 0.1736], ["C", 0.8333, 0.6667, 0.1736], ["C", 0.8333, 0.1667, 0.1736], ["Si", 1.0, 0.5, 0.2138], ["Si", 0.1667, 0.8333, 0.2138], ["Si", 0.0, 0.0, 0.2138], ["Si", 0.1667, 0.3333, 0.2138], ["Si", 0.3333, 0.6667, 0.2138], ["Si", 0.3333, 0.1667, 0.2138], ["Si", 0.5, 0.5, 0.2138], ["Si", 0.6667, 0.8333, 0.2138], ["Si", 0.5, 1.0, 0.2138], ["Si", 0.6667, 0.3333, 0.2138], ["Si", 0.8333, 0.6667, 0.2138], ["Si", 0.8333, 0.1667, 0.2138], ["C", 0.1667, 0.6667, 0.2272], ["C", 0.3333, 0.0, 0.2272], ["C", 0.1667, 0.1667, 0.2272], ["C", 0.3333, 0.5, 0.2272], ["C", 0.5, 0.8333, 0.2272], ["C", 0.5, 0.3333, 0.2272], ["C", 0.6667, 0.6667, 0.2272], ["C", 0.8333, 0.0, 0.2272], ["C", 0.6667, 0.1667, 0.2272], ["C", 0.8333, 0.5, 0.2272], ["C", 0.0, 0.8333, 0.2272], ["C", 0.0, 0.3333, 0.2272], ["H", 0.1667, 0.6667, 0.2499], ["H", 0.3333, 0.0, 0.2499], ["H", 0.1667, 0.1667, 0.2499], ["H", 0.3333, 0.5, 0.2499], ["H", 0.5, 0.8333, 0.2499], ["H", 0.5, 0.3333, 0.2499], ["H", 0.6667, 0.6667, 0.2499], ["H", 0.8333, 0.0, 0.2499], ["H", 0.6667, 0.1667, 0.2499], ["H", 0.8333, 0.5, 0.2499], ["H", 0.0, 0.8333, 0.2499], ["H", 0.0, 0.3333, 0.2499], ["Zn", 0.6335, 0.1483, 0.8038], ["Al", 0.4763, 0.4204, 0.7419], ["O", 0.9563, 0.7634, 0.8541], ["Zn", 0.6405, 0.8133, 0.7265], ["O", 0.4446, 0.6783, 0.721], ["O", 0.6496, 0.8333, 0.6164], ["Al", 0.625, 0.6654, 0.794], ["Al", 0.4403, 0.5863, 0.6902], ["O", 0.4489, 0.966, 0.8026], ["O", 0.4977, 0.5028, 0.9648], ["O", 0.9091, 0.5527, 0.7562], ["O", 0.5959, 0.5417, 0.7662], ["O", 0.0248, 0.3713, 0.6624], ["Zn", 0.5094, 0.3371, 0.6347], ["Al", 0.6749, 0.9671, 0.8774], ["O", 0.8522, 0.4436, 0.877], ["Al", 0.6333, 0.978, 0.6361], ["Zn", 0.3412, 0.33, 0.9481], ["O", 0.6692, 0.3439, 0.9637], ["O", 0.132, 0.9709, 0.9255], ["O", 0.6902, 0.1766, 0.7655], ["Al", 0.7124, 0.2763, 0.8621], ["Al", 0.9932, 0.4438, 0.694], ["O", 0.2495, 0.8953, 0.6719], ["O", 0.1619, 0.8407, 0.9659], ["O", 0.0999, 0.788, 0.7259], ["O", 0.7262, 0.8359, 0.8629], ["O", 0.4832, 0.9068, 0.8707], ["O", 0.8538, 0.1698, 0.9653], ["O", 0.0459, 0.0522, 0.8761], ["O", 0.4692, 0.2283, 0.6703], ["O", 0.6037, 0.5233, 0.8832], ["Zn", 0.8566, 0.5084, 0.6409], ["O", 0.7754, 0.0028, 0.715], ["Al", 0.1221, 0.116, 0.9089], ["O", 0.0718, 0.0104, 0.7626], ["Al", 0.0827, 0.7753, 0.6878], ["O", 0.2411, 0.0759, 0.7089], ["O", 0.1285, 0.8651, 0.8059], ["O", 0.0064, 0.9993, 0.6148], ["Al", 0.1701, 0.4854, 0.6371], ["O", 0.8144, 0.7772, 0.7857], ["Al", 0.8362, 0.0174, 0.9441], ["O", 0.111, 0.5181, 0.7232], ["Zn", 0.002, 0.8392, 0.6337], ["O", 0.1678, 0.8324, 0.6161], ["O", 0.1574, 0.3335, 0.6167], ["Zn", 0.2548, 0.6046, 0.929], ["Al", 0.1756, 0.9708, 0.7385], ["O", 0.0187, 0.1187, 0.6647], ["O", 0.5107, 0.0111, 0.6156], ["O", 0.336, 0.6627, 0.9664], ["O", 0.9427, 0.8138, 0.6744], ["O", 0.1709, 0.3441, 0.9656], ["Al", 0.0147, 0.5568, 0.8961], ["O", 0.1626, 0.6894, 0.8767], ["Zn", 0.5139, 0.1105, 0.7454], ["Al", 0.9903, 0.9069, 0.7943], ["Al", 0.3359, 0.7238, 0.8624], ["Al", 0.3029, 0.9997, 0.9456], ["O", 0.4881, 0.8321, 0.6545], ["O", 0.824, 0.3021, 0.7072], ["Al", 0.0054, 0.8111, 0.9443], ["O", 0.007, 0.5971, 0.6759], ["O", 0.5062, 0.7311, 0.7916], ["Zn", 0.1991, 0.1281, 0.8438], ["Al", 0.3701, 0.7719, 0.7976], ["O", 0.5228, 0.0586, 0.7056], ["Al", 0.5707, 0.3658, 0.6945], ["Al", 0.3095, 0.0053, 0.7969], ["Zn", 0.83, 0.4986, 0.9469], ["O", 0.8547, 0.6793, 0.9658], ["O", 0.7186, 0.4973, 0.675], ["Al", 0.0923, 0.6391, 0.7465], ["O", 0.3037, 0.3786, 0.7545], ["Zn", 0.1641, 0.1613, 0.6369], ["O", 0.0223, 0.5035, 0.6171], ["Al", 0.7549, 0.674, 0.6827], ["Zn", 0.2173, 0.2062, 0.7745], ["Zn", 0.8027, 0.6521, 0.7527], ["Zn", 0.921, 0.9838, 0.6941], ["Al", 0.4561, 0.3351, 0.884], ["O", 0.5395, 0.2212, 0.8808], ["O", 0.3232, 0.5409, 0.6611], ["O", 0.6043, 0.6793, 0.6688], ["O", 0.3644, 0.3102, 0.8527], ["Zn", 0.5074, 0.3544, 0.8231], ["O", 0.3285, 0.1551, 0.9658], ["O", 0.4071, 0.6151, 0.8598], ["O", 0.741, 0.0958, 0.6642], ["O", 0.9958, 0.0117, 0.823], ["Zn", 0.7881, 0.356, 0.7469], ["O", 0.9855, 0.4618, 0.9658], ["Al", 0.4137, 0.0265, 0.879], ["O", 0.2695, 0.9806, 0.8552], ["O", 0.9573, 0.9606, 0.9647], ["Zn", 0.8021, 0.5933, 0.8713], ["O", 0.826, 0.1439, 0.6162], ["O", 0.3833, 0.9848, 0.9148], ["O", 0.5694, 0.3228, 0.7314], ["O", 0.0735, 0.4546, 0.9165], ["O", 0.2604, 0.7321, 0.8289], ["O", 0.6119, 0.576, 0.8263], ["O", 0.0018, 0.162, 0.9261], ["O", 0.8461, 0.6629, 0.6173], ["Zn", 0.2924, 0.555, 0.7478], ["Zn", 0.3293, 0.8482, 0.6389], ["Al", 0.9199, 0.9129, 0.8547], ["O", 0.3296, 0.1821, 0.6169], ["Al", 0.919, 0.1929, 0.6497], ["O", 0.3228, 0.0083, 0.7595], ["O", 0.954, 0.6515, 0.9194], ["O", 0.322, 0.6471, 0.6153], ["O", 0.6827, 0.3523, 0.6176], ["O", 0.7476, 0.1355, 0.8617], ["Al", 0.7085, 0.1124, 0.7004], ["Al", 0.4908, 0.6747, 0.6382], ["Al", 0.5742, 0.6377, 0.8584], ["O", 0.3111, 0.2649, 0.9097], ["Zn", 0.5236, 0.6778, 0.9471], ["O", 0.331, 0.1792, 0.8033], ["O", 0.7686, 0.7316, 0.7182], ["O", 0.443, 0.7203, 0.9154], ["O", 0.6586, 0.3012, 0.8279], ["O", 0.2398, 0.6822, 0.7694], ["Al", 0.0156, 0.321, 0.9452], ["O", 0.7121, 0.9792, 0.9149], ["O", 0.4608, 0.9881, 0.9651], ["Zn", 0.515, 0.9199, 0.93], ["Al", 0.3711, 0.0611, 0.6886], ["Al", 0.1415, 0.7994, 0.8433], ["O", 0.678, 0.8581, 0.965], ["O", 0.4684, 0.4504, 0.7046], ["O", 0.4995, 0.5167, 0.618]]}, "definitions": "The barrier for holes is the channel's valence edge less the insulator's, and that for electrons is the insulator's conduction edge less the channel's. By our own rule, the glass's valence edge passes over one filled level for every 20 anions, which in oxides usually puts it 0.2 to 0.7 eV under the highest, and with nitrogen can put it further. Its conduction edge passes over up to as many empty levels that are spread over fewer than ten atoms.", "run_times": ["r²SCAN and HSE06 on the channel's crystal (8 atoms): 8 s on 16 vCPUs (Intel Xeon).", "melt, quench and vibrations of the glass with PET-MAD, 6 runs (131 atoms): 1,614 to 3,721 s each on 4 vCPUs (AMD EPYC, Intel Xeon).", "r²SCAN relaxation of the glass in the DFT code, 6 runs (131 atoms): 210 to 598 s each on 16 vCPUs (AMD EPYC, Intel Xeon).", "levels of the glass in the DFT code, once with HSE06 and twice with dielectric-dependent PBE0, 6 runs (131 atoms): 362 to 764 s each on 16 vCPUs (AMD EPYC, Intel Xeon).", "melt and quench of the insulator on the channel with PET-MAD, 10 runs (302 atoms): 1,269 to 4,414 s each on 16 vCPUs (AMD EPYC).", "r²SCAN relaxation of the stack in the DFT code, 10 runs (398 atoms): 217 to 685 s each on 16 vCPUs (Intel Xeon)."]}